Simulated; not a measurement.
{"formula": "Bi2Cr3O8", "space_group": "P6_3mc", "property": "magnetic ground state among collinear orders", "method": {"name": "r²SCAN+U (U = 1 eV on Cr)", "program": "dft", "known_error": "On oxides and halides with a U in our tests, it told rightly whether a magnet has a net moment or is an antiferromagnet in 158 of 184, missed measured ordered moments by 0.3 μB on average, and gave an order to 10 of 11 that really have none. Its competing phases and elements may have used any of our builds. Put on one zero, their energies agreed within 0.13 meV per atom in nine of ten, but about one magnetic run in fifty ended in another state."}, "notes": ["The moments are spins alone, and a site's is that within a sphere whose radius is about 0.4 of its atom's shortest bond.", "A label such as O1 counts that element's sites, in the structure's order.", "The values with spin–orbit coupling rest on a further run, with no atom moved and the spins started along c. All the others leave it out.", "The polarisation is averaged over about 0.1 eV."], "caution": "Some of these results are doubtful; see the notes after them.", "structure": {"cell": {"a": 5.926, "c": 11.768}, "sites": [["Bi", "2b", "1/3", "2/3", 0], ["Bi", "2b", "1/3", "2/3", 0.3594], ["Cr", "6c", 0.1656, 0.8344, 0.678], ["O", "2a", 0, 0, 0.0985], ["O", "2b", "1/3", "2/3", 0.7571], ["O", "6c", 0.1579, 0.8421, 0.2672], ["O", "6c", 0.4887, 0.5113, 0.5858]], "relaxed_in": "r²SCAN+U (U = 1 eV on Cr)", "starting_structure": "a calculated one from the Alexandria database"}, "values": {"magnetic_order": "ferromagnetic", "kind_of_order_is_decided_in_this_method": false, "net_moment_μB_per_formula_unit": 8.0, "magnetisation_T": 0.52, "site_moments_μB": {"Cr": 2.25, "O1": -0.06, "O2": -0.06}, "spin_polarisation_at_fermi_level_percent": 100, "whole_band_gap_of_the_insulating_spin_eV": 3.11, "with_spin_orbit": {"sizes_of_spin_moments_μB": {"Cr": 2.25}, "net_spin_moment_μB_per_formula_unit": 7.99}, "without_it_on_the_same_k_points": {"sizes_of_spin_moments_μB": {"Cr": 2.25}, "net_spin_moment_μB_per_formula_unit": 8.0}, "list_of_orders": [{"order": "parallel spins", "energy_meV_per_magnetic_atom": 0}, {"order": "spins opposed in none of the Cr–Cr pairs at 2.94 Å, none at 2.98 Å and half at 6.12 Å", "energy_meV_per_magnetic_atom": 3.0}, {"order": "spins opposed in none of the Cr–Cr pairs at 2.94 Å, none at 2.98 Å and all at 6.12 Å", "energy_meV_per_magnetic_atom": 6.1}, {"order": "spins opposed in none of the Cr–Cr pairs at 2.94 Å, 2/3 at 2.98 Å and none at 6.12 Å", "energy_meV_per_magnetic_atom": 29}]}, "ground_state": {"method": "r²SCAN+U", "program": "dft", "energy_above_hull_meV_per_atom": 91}, "notes_on_the_results": {"notes": ["By their coarse meshes of k-points, the list's energies can be several meV off.", "The magnetic order is undecided, since the lowest states are too close to rank with confidence. One of them has opposed spins and no net moment, and the values are for another.", "This is the lowest state found from 20 collinear starts. The list's distances and energies, per Cr, are from rougher runs with fewer k-points, on the structure relaxed from parallel spins. With the two compared states relaxed and with the full k-points, the best other state lies 2.8 meV per Cr higher. The list leaves out further states, from +30 up.", "The electrons with a U may settle in several states, and this is the lowest that a search found in this cell.", "The ground state's Fermi level lies about 0.3 eV below a gap of about 1.6 eV, with 2 holes between them for every 26 atoms. It is a half-metal, with its gap in the minority spin.", "The crystal comes out as a metal with its U, which suits insulators: a U favours moments, and an order of charges or orbitals that would open a gap can be missed."]}}